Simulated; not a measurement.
{"material": "amorphous SiO₂/largely crystalline HfO₂ with an oxide layer of 75% Lu and 25% Be", "family": "dipole layers between amorphous silica and largely crystalline hafnia", "design": {"dopant": "Lu", "codopant": "Be", "share": 25}, "added_cations_1e14_per_cm2": {"Be": 1.81, "Lu": 5.44}, "method": "Learned potentials made this structure. NEP89 quenched the two films, and PET-MAD relaxed them, and then, with every mass set to 25 u, melted the middle of the stack at 5000 K, held it at 3200 K for 4.5 ps, cooled it to 1400 K in 9 ps and then to 100 K, and relaxed it. r²SCAN at 500 eV (PAW, Γ point, dipole correction) then relaxed it for up to 12 steps, towards 0.12 eV/Å. Atoms tagged 0 stayed where the potentials put them, and those tagged 2 moved as one body. The undoped stacks' and crystalline oxides' values were calculated beforehand in the DFT code, with the same PAW files. A threshold shift is the vacuum step of a blank, which is the same stack with a layer of HfO₂, less this stack's.", "check_against_measurements": "This method missed its check: for six elements, differences between mean shifts were 0.32 V off, where 0.25 was allowed and predicting no change gives 0.44. That supports a large change's direction, and not its size. The other quantities are unchecked. No measured shift was compared for Be. No measured shift was compared for Lu.", "limits": "There is no silicon channel, gate metal or fixed charge, and the layer was put at the interface by hand. The potentials have no explicit long-range electrostatics. PET-MAD's energies favour large dipoles more than r²SCAN's do, so it probably exaggerates differences between layers. The slab's free faces can set its gap. The melt's height is fixed by an assumed volume for each oxide, which the added thickness mostly repeats.", "note": "This is one small glass. Its step scatters from glass to glass by 0.6 to 1.2 V, depending on the layer, so only the mean of many is a prediction. A state's shares are as the DFT code divides it among the atoms, and another division would give other shares.", "zero_of_the_shifts": "The blank only adds HfO₂ to HfO₂, which should shift nothing, yet its vacuum step lies 0.26 ± 0.05 V from that of the stack with no layer, for an unknown cause. So the zero of these shifts is unsure by about that much, and those from the blank were mostly more negative than the measured ones. This layer's mean shift is negative from the blank and positive from the stack with no layer, so the calculation doesn't show which way it moves a threshold.", "threshold_shift_of_all_cells_V": {"mean": -0.246, "standard_error": 0.077, "cells": 128, "mean_from_the_stack_with_no_layer": 0.019}, "r2SCAN": {"vacuum_step_hafnia_less_silica_eV": -2.097, "slab_gap_eV": 4.081, "highest_filled_state_shares": {"O": 0.9, "Si": 0.01, "Hf": 0.01, "Lu": 0.08, "Be": 0.0}, "lowest_empty_state_shares": {"O": 0.39, "Si": 0.0, "Hf": 0.61, "Lu": 0.0, "Be": 0.0}, "threshold_shift_V": 0.098, "largest_force_left_eV_per_angstrom": 0.189, "dopants": {"Be": {"effective_coordination_number": 3.23, "oxygen_bond_angstrom": 1.583, "share_of_its_oxygens_on_Si": 0.29, "share_of_its_oxygens_on_Hf": 0.57}, "Lu": {"effective_coordination_number": 5.38, "oxygen_bond_angstrom": 2.225, "share_of_its_oxygens_on_Si": 0.21, "share_of_its_oxygens_on_Hf": 0.71}}, "Si_O_Si_bridges": 44, "oxygens_on_one_Si": 8, "O_O_bonds": 0}, "HSE06_on_that_structure": {"vacuum_step_hafnia_less_silica_eV": -2.226, "slab_gap_eV": 5.155}, "structure_from_the_learned_potentials": {"cell_angstrom": [10.5, 10.5, 28.0], "elements": "O O O O Si O O Si O O O Si O O Si O O Si O O O O O O O O O O Si O Si O Si O O Si O Si O O O O Si O Si O O Si O O Si Si Si O O Si O O O O O Si Si O Si Si O Si Si Si O O O O O O O O O O O Hf Hf O Hf Hf O O O O O O O O O O O O O Hf O Hf O Hf O O O Hf O O O O Hf O O O O O Hf O Hf O Hf Hf Hf Hf Hf Hf Hf Hf O O O Hf Hf O O Hf O O O Hf O Hf Lu O O Lu O Be Lu Be O O Lu O Lu O O O Lu O O", "tags": "1011110101001111001100110100100110001000100101010101011100000001010010011121111122212121112221212222221212111222111122121121111121221222222211121111111111111111111", "positions_angstrom": [[1.175, 1.757, 9.837], [8.316, 8.392, 5.226], [4.217, 5.214, 12.362], [0.285, 6.561, 12.085], [2.506, 2.007, 10.771], [4.417, 3.433, 19.299], [6.318, 6.711, 5.048], [6.298, 2.08, 11.128], [1.421, 1.264, 5.302], [6.118, 8.807, 11.946], [6.534, 1.057, 5.726], [5.37, 5.598, 5.739], [4.03, 9.485, 9.921], [4.195, 5.329, 9.563], [7.618, 8.828, 11.397], [2.431, 1.19, 12.169], [9.181, 1.003, 5.368], [1.27, 0.757, 8.599], [8.274, 7.388, 11.939], [7.846, 2.47, 11.139], [0.269, 9.429, 5.502], [5.67, 9.144, 5.534], [8.674, 4.888, 11.963], [3.086, 7.507, 8.604], [2.613, 5.385, 7.342], [5.444, 3.422, 10.818], [7.86, 4.992, 7.904], [8.038, 2.604, 7.084], [4.165, 4.441, 10.958], [3.978, 0.631, 5.502], [2.709, 4.539, 5.958], [9.321, 6.248, 9.787], [2.638, 8.707, 9.584], [3.137, 3.019, 6.256], [5.168, 0.045, 7.8], [8.206, 8.943, 8.127], [1.46, 9.711, 9.083], [0.126, 0.5, 5.885], [1.202, 4.577, 5.366], [2.591, 0.856, 7.672], [3.727, 1.496, 9.827], [9.595, 8.329, 7.548], [6.825, 8.054, 5.809], [0.307, 8.91, 13.245], [2.78, 1.459, 6.171], [6.113, 0.849, 10.073], [8.992, 4.563, 5.564], [9.325, 6.308, 11.398], [10.44, 6.802, 5.574], [8.556, 9.919, 12.203], [10.389, 5.257, 6.047], [1.256, 7.873, 12.337], [3.793, 6.082, 8.183], [7.616, 5.464, 16.382], [9.525, 3.709, 9.718], [9.477, 9.921, 13.545], [3.939, 5.173, 5.071], [8.042, 10.459, 7.561], [7.034, 8.044, 7.438], [0.086, 0.824, 7.497], [4.993, 6.322, 7.14], [9.786, 8.22, 5.932], [7.77, 4.099, 6.554], [7.973, 8.924, 9.762], [9.235, 4.966, 8.773], [4.751, 0.327, 9.355], [6.305, 4.276, 5.896], [5.329, 0.082, 6.177], [9.131, 3.393, 11.259], [7.97, 1.132, 6.449], [10.423, 5.112, 7.681], [1.917, 8.149, 10.913], [1.15, 2.805, 14.411], [4.775, 8.997, 17.194], [5.76, 7.074, 22.898], [7.003, 0.367, 18.29], [1.73, 0.286, 18.583], [4.239, 1.801, 17.232], [4.587, 0.082, 19.259], [3.501, 7.222, 15.506], [8.523, 1.823, 21.136], [1.803, 8.82, 22.524], [4.389, 0.071, 21.425], [3.922, 2.621, 14.466], [9.636, 3.573, 21.425], [3.415, 3.787, 17.567], [5.801, 5.318, 20.942], [1.63, 3.167, 18.264], [10.217, 4.847, 17.094], [7.62, 8.448, 17.618], [8.202, 7.069, 22.951], [2.95, 0.071, 22.949], [3.274, 5.321, 21.137], [2.768, 3.581, 10.961], [0.509, 7.073, 22.896], [6.003, 1.534, 12.601], [5.76, 3.57, 22.9], [0.552, 8.819, 20.939], [2.95, 3.57, 22.952], [1.802, 5.32, 22.524], [8.201, 0.07, 22.949], [7.055, 8.82, 22.526], [9.532, 1.516, 17.154], [1.803, 1.818, 22.525], [9.788, 10.465, 19.321], [0.551, 5.321, 20.938], [2.254, 8.412, 17.649], [8.419, 10.256, 16.76], [2.532, 5.626, 18.32], [3.273, 1.822, 21.136], [8.525, 8.82, 21.135], [8.522, 5.322, 21.134], [6.026, 9.008, 18.782], [7.284, 1.164, 15.675], [10.242, 6.979, 18.962], [2.21, 10.465, 15.69], [8.201, 3.572, 22.952], [5.801, 1.813, 20.943], [3.826, 7.014, 17.468], [0.55, 1.812, 20.94], [5.663, 1.563, 14.465], [6.343, 3.698, 14.683], [7.053, 1.819, 22.527], [0.619, 8.973, 18.775], [2.481, 1.333, 14.137], [0.594, 4.668, 15.303], [0.222, 1.749, 18.777], [0.669, 5.035, 18.856], [4.388, 3.572, 21.429], [3.332, 10.425, 17.4], [2.95, 7.07, 22.95], [5.801, 8.818, 20.942], [10.167, 0.826, 13.888], [9.639, 0.072, 21.423], [7.053, 5.32, 22.527], [3.273, 8.821, 21.135], [0.51, 3.573, 22.894], [4.388, 7.073, 21.426], [5.76, 0.072, 22.898], [0.509, 0.071, 22.896], [6.703, 3.383, 17.759], [5.727, 1.911, 18.781], [10.169, 8.987, 17.023], [9.639, 7.071, 21.423], [9.133, 6.94, 16.942], [4.519, 10.412, 14.346], [9.299, 3.946, 14.641], [7.532, 5.307, 14.086], [0.182, 6.651, 15.273], [6.386, 4.812, 17.122], [1.602, 8.303, 15.32], [10.398, 2.312, 13.548], [5.87, 6.582, 14.161], [4.885, 5.216, 16.965], [8.224, 3.048, 16.262], [9.838, 3.523, 19.36], [4.779, 8.322, 13.523], [10.292, 2.84, 12.14], [8.694, 9.397, 14.888], [2.526, 7.842, 13.336], [4.359, 5.013, 14.485], [2.552, 4.541, 15.817], [4.86, 7.332, 19.185]]}, "structure_after_r2SCAN": {"cell_angstrom": [10.5, 10.5, 28.0], "elements": "O O O O Si O O Si O O O Si O O Si O O Si O O O O O O O O O O Si O Si O Si O O Si O Si O O O O Si O Si O O Si O O Si Si Si O O Si O O O O O Si Si O Si Si O Si Si Si O O O O O O O O O O O Hf Hf O Hf Hf O O O O O O O O O O O O O Hf O Hf O Hf O O O Hf O O O O Hf O O O O O Hf O Hf O Hf Hf Hf Hf Hf Hf Hf Hf O O O Hf Hf O O Hf O O O Hf O Hf Lu O O Lu O Be Lu Be O O Lu O Lu O O O Lu O O", "tags": "1011110101001111001100110100100110001000100101010101011100000001010010011121111122212121112221212222221212111222111122121121111121221222222211121111111111111111111", "positions_angstrom": [[1.239, 1.771, 9.825], [8.316, 8.392, 5.226], [4.209, 5.333, 12.258], [0.465, 6.487, 12.052], [2.594, 2.014, 10.711], [4.833, 3.042, 18.843], [6.318, 6.711, 5.048], [6.291, 2.047, 11.253], [1.421, 1.264, 5.302], [6.271, 8.744, 11.916], [6.534, 1.057, 5.726], [5.37, 5.598, 5.739], [4.032, 9.56, 9.927], [4.221, 5.299, 9.528], [7.762, 8.79, 11.364], [2.667, 1.114, 12.062], [9.181, 1.003, 5.368], [1.27, 0.757, 8.599], [8.483, 7.39, 11.911], [7.838, 2.476, 11.412], [0.269, 9.429, 5.502], [5.67, 9.144, 5.534], [8.867, 4.854, 11.926], [3.181, 7.562, 8.516], [2.613, 5.385, 7.342], [5.478, 3.424, 10.931], [7.86, 4.992, 7.904], [8.038, 2.604, 7.084], [4.196, 4.45, 10.925], [3.978, 0.631, 5.502], [2.709, 4.539, 5.958], [9.424, 6.227, 9.774], [2.693, 8.733, 9.502], [3.137, 3.019, 6.256], [5.168, 0.045, 7.8], [8.206, 8.943, 8.127], [1.471, 9.716, 9.077], [0.126, 0.5, 5.885], [1.202, 4.577, 5.366], [2.591, 0.856, 7.672], [3.812, 1.606, 9.72], [9.595, 8.329, 7.548], [6.825, 8.054, 5.809], [0.483, 8.926, 13.031], [2.78, 1.459, 6.171], [6.154, 0.876, 10.116], [8.992, 4.563, 5.564], [9.497, 6.283, 11.374], [10.44, 6.802, 5.574], [8.679, 9.936, 12.092], [10.389, 5.257, 6.047], [1.413, 7.843, 12.2], [3.793, 6.082, 8.183], [8.04, 5.222, 16.153], [9.396, 3.638, 9.662], [9.651, 9.892, 13.393], [3.939, 5.173, 5.071], [8.042, 10.459, 7.561], [7.034, 8.044, 7.438], [0.086, 0.824, 7.497], [4.993, 6.322, 7.14], [9.786, 8.22, 5.932], [7.77, 4.099, 6.554], [8.03, 8.897, 9.742], [9.235, 4.966, 8.773], [4.8, 0.375, 9.348], [6.305, 4.276, 5.896], [5.329, 0.082, 6.177], [9.188, 3.314, 11.231], [7.97, 1.132, 6.449], [10.423, 5.112, 7.681], [1.972, 8.012, 10.738], [1.441, 2.67, 14.164], [5.336, 8.565, 16.782], [6.29, 6.722, 22.478], [7.533, 0.03, 18.05], [2.323, -0.041, 18.111], [4.935, 1.44, 16.816], [5.084, -0.275, 18.816], [3.884, 6.981, 15.147], [9.052, 1.47, 20.716], [2.332, 8.467, 22.105], [4.919, -0.281, 21.005], [4.106, 2.532, 14.772], [10.166, 3.22, 21.005], [3.908, 3.386, 17.03], [6.33, 4.965, 20.522], [2.136, 2.845, 17.73], [10.632, 4.554, 16.713], [8.146, 8.162, 17.356], [8.732, 6.716, 22.531], [3.48, -0.282, 22.529], [3.803, 4.969, 20.717], [2.806, 3.584, 10.989], [1.039, 6.72, 22.477], [5.843, 1.415, 12.67], [6.29, 3.218, 22.48], [1.082, 8.466, 20.52], [3.48, 3.218, 22.532], [2.332, 4.968, 22.104], [8.731, -0.282, 22.529], [7.584, 8.467, 22.106], [10.102, 1.214, 16.844], [2.332, 1.466, 22.105], [10.34, 10.14, 18.918], [1.08, 4.969, 20.518], [2.767, 8.107, 17.233], [8.911, 10.026, 16.536], [3.042, 5.284, 18.016], [3.803, 1.469, 20.716], [9.054, 8.467, 20.716], [9.052, 4.969, 20.715], [6.501, 8.669, 18.411], [7.712, 1.053, 15.57], [10.766, 6.656, 18.599], [2.403, 10.269, 15.383], [8.731, 3.22, 22.532], [6.33, 1.46, 20.523], [4.267, 6.654, 17.124], [1.08, 1.459, 20.521], [5.976, 1.504, 14.615], [6.569, 3.529, 14.467], [7.583, 1.466, 22.107], [1.197, 8.699, 18.396], [2.743, 1.236, 14.02], [0.948, 4.546, 14.897], [0.865, 1.398, 18.382], [1.185, 4.714, 18.439], [4.917, 3.219, 21.009], [3.974, 10.066, 16.775], [3.48, 6.718, 22.53], [6.331, 8.466, 20.522], [10.22, 0.813, 13.827], [10.169, -0.281, 21.003], [7.583, 4.968, 22.107], [3.803, 8.468, 20.715], [1.04, 3.22, 22.474], [4.918, 6.72, 21.006], [6.29, -0.281, 22.478], [1.039, -0.282, 22.477], [7.199, 3.146, 17.498], [6.248, 1.591, 18.412], [10.678, 8.698, 16.672], [10.168, 6.719, 21.003], [9.567, 6.688, 16.687], [4.826, 10.252, 14.705], [9.637, 3.631, 14.35], [7.831, 5.097, 13.953], [0.423, 6.494, 14.94], [6.819, 4.512, 16.81], [1.854, 8.124, 15.118], [10.476, 2.307, 13.45], [6.214, 6.395, 13.936], [5.318, 4.903, 16.588], [8.874, 2.837, 16.177], [10.398, 3.168, 18.948], [5.022, 8.116, 13.495], [10.428, 2.732, 11.976], [8.925, 9.202, 14.689], [2.727, 7.883, 13.14], [4.647, 4.921, 14.265], [2.818, 4.561, 15.548], [5.321, 6.979, 18.816]]}, "run_times": ["melt and quench of 2 cells with the learned potential PET-MAD, 64 runs (163 atoms): 2,660 to 5,688 s each on 4 vCPUs (AMD EPYC, Intel Xeon).", "r²SCAN relaxation, 128 runs (163 atoms): 134 to 571 s each on 16 vCPUs (AMD EPYC, Intel Xeon).", "HSE06 single point, 4 runs (163 atoms): 427 to 854 s each on 16 vCPUs (AMD EPYC, Intel Xeon)."]}